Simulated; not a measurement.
{"formula": "LiZnN", "space_group": "F-43m", "property": "an insulator's gap by GW with its levels iterated, and r²SCAN's screening held", "method": {"name": "evGW₀, starting from the crystal as relaxed in r²SCAN", "program": "VASP 6.6.1; our DFT code", "as_run": ["evGW₀, by VASP on top of our DFT code's G₀W₀, on the structure that r²SCAN relaxed in our DFT code, without spin–orbit coupling or phonons. The levels in G are iterated, while the orbitals and the screening stay r²SCAN's. G₀W₀'s gap includes the effect of the self-energy's off-diagonal terms."], "by_quantity": ["band gap, least direct gap: evGW₀"], "in_general": "The quasiparticle levels are put back into the Green's function until they reproduce themselves, while the orbitals and the screening stay r²SCAN's. That suits s and p semiconductors, and fails where r²SCAN's bands are poor. Spin–orbit coupling and phonons are left out. On nine simple solids it missed measured gaps, with phonons' effect removed, by 0.1 eV on average and 0.4 at worst. Those tests extrapolated the basis, where this calculation takes our DFT code's correction for it, and their errors needn't hold where compact d or f levels form a band edge. None of these tests had the self-energy's off-diagonal terms. Our DFT code calculates the first step and VASP the further cycles. Our own scripts extrapolate the first step in k-points, apply our DFT code's correction for the incomplete basis and the effect of its off-diagonal terms, add the cycles' change, and interpolate onto denser bands."}, "caution": "Some of these results are doubtful; see the notes after them.", "values": {"band_gap_by_evGW₀_in_eV": 2.25, "least_direct_gap_by_evGW₀_in_eV": 2.25}, "structure": {"cell": {"a": 4.863}, "sites": [["Li", "4a", 0, 0, 0], ["Zn", "4b", 0.5, 0.5, 0.5], ["N", "4c", 0.25, 0.25, 0.25]], "relaxed_in": "r²SCAN", "starting_structure": "a measured one from the Crystallography Open Database"}, "notes_on_the_results": {"notes": ["evGW₀, by VASP on top of our DFT code's G₀W₀, on the structure that r²SCAN relaxed in our DFT code, without spin–orbit coupling or phonons. The levels in G are iterated, while the orbitals and the screening stay r²SCAN's. G₀W₀'s gap includes the effect of the self-energy's off-diagonal terms.", "Band gap by evGW₀: 2.25 eV, direct, at Γ.", "Between the two edge states r²SCAN gives a gap of 1.05 eV, one step of GW from it gives 2.12 and evGW₀ gives 2.25.", "One step keeps only the share Z of the correction, 0.75 at the top and 0.79 at the bottom.", "Convergence: the first step is our DFT code's, extrapolated in its k-mesh, and with that program's own correction for its incomplete basis, which VASP's cycles lack. The first step also has the self-energy's off-diagonal terms, which let the bands mix and change its gap by −0.06 eV. The cycles lack those too. What the cycles add to it is VASP's, on 64 k-points with the screening cut off at 100 eV. The numerical error is about ±0.28 eV, its largest part from the first step. That error's share from the basis isn't measured for this crystal, but is taken as 40% of G₀W₀'s correction for it, and at least 0.25 eV, with more for the cycles.", "The compact d levels of Zn converge very slowly with the basis in GW, so where they form a band edge, the gap rests on our DFT code's correction for that basis, and may be off by a few tenths of an eV. But its accuracy isn't established for Zn, where the error may be larger. Where r²SCAN mixes Zn's filled 3d levels into the valence top, the off-diagonal terms can undo part of that and raise the top, though no second code has checked by how much. The weights Z, the gaps between the same states and any remark on the bands' order are for the states before they mix.", "The self-energy's off-diagonal terms, which G₀W₀ usually leaves out, are included here. They change its band gap by −0.06 eV, and that figure may be off by an amount that isn't measured for this crystal."], "on_the_method": {"caveats": ["The compact d levels of Zn converge very slowly with the basis in GW, so where they form a band edge, the gap rests on our DFT code's correction for that basis, and may be off by a few tenths of an eV. But its accuracy isn't established for Zn, where the error may be larger.", "The self-energy's off-diagonal terms, which G₀W₀ usually leaves out, are included here. They change its band gap by −0.06 eV, and that figure may be off by an amount that isn't measured for this crystal.", "The numerical error is about ±0.28 eV, its largest part from the first step. That error's share from the basis isn't measured for this crystal, but is taken as 40% of G₀W₀'s correction for it, and at least 0.25 eV, with more for the cycles."], "uncertainty_of_the_calculation": {"band gap": "0.28 eV"}}}, "run_times": {"this_calculation": ["Our DFT code, G₀W₀@r²SCAN quasiparticle energies with their ground state, 2 runs (3 atoms, 75 bands, 100 eV screening cutoff): 5 s (6×6×6 k-mesh) and 22 s (8×8×8 k-mesh) on 4 vCPUs.", "Our DFT code, G₀W₀@r²SCAN quasiparticle energies without the basis correction, with their ground state (3 atoms, 8×8×8 k-mesh, 75 bands, 100 eV screening cutoff): 36 s on 4 vCPUs (Intel Xeon).", "Our DFT code, G₀W₀@r²SCAN quasiparticle energies with the basis correction, with their ground state (3 atoms, 8×8×8 k-mesh, 59 bands, 100 eV screening cutoff): 52 s on 4 vCPUs (Intel Xeon).", "Our DFT code, G₀W₀@r²SCAN quasiparticle energies with the basis correction and off-diagonal terms, with their ground state (3 atoms, 8×8×8 k-mesh, 59 bands, 100 eV screening cutoff): 22 s on 4 vCPUs (Intel Xeon).", "Our DFT code, r²SCAN single point with band energies (3 atoms, 7×7×7 k-mesh, bands at 34 k-points): 3 s on 4 vCPUs (AMD EPYC)."]}}